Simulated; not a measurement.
{"formula": "Ca2Co2As2N", "space_group": "C2/m", "property": "electric field gradients and quadrupole couplings", "method": {"name": "r²SCAN", "program": "dft", "known_error": "In our tests on 74 crystals, none a known magnet or with a U, 83 quadrupole couplings lay typically 10% from the measured ones, but small ones can be far off, and in four salts with nearly degenerate d orbitals Fe's Mössbauer splittings were mostly 1.6 to 3 times too large."}, "notes": ["The gradients are for atoms at rest. Vzz is the tensor's principal value of largest size. A coupling is the size of eQVzz/h, for the isotope's tabulated quadrupole moment Q (Stone, IAEA, INDC(NDS)-0833, 2021).", "The gradients are those of the magnetic state, whose order, uneven filling of the orbitals or slight distortion can give a site a gradient or an asymmetry that the structure's symmetry forbids. Where it makes a site's atoms differ, the largest is given. An NQR line leaves out the hyperfine field of that order, which would split it.", "The remaining notes are on the crystal's structure and ground state.", "A non-collinear magnetic order, of which none was calculated, may be lower.", "r²SCAN can give a metal moments that are too large, or that the real one lacks, and can choose the wrong order."], "caution": "Some of these results are doubtful; see the notes after them.", "values": {"sites": {"Ca": {"Vzz_1e21_V_per_m2": -1.0, "asymmetry": 0.31, "isotope": "43Ca", "quadrupole_coupling_size_MHz": 0.989, "highest_NQR_line_MHz": 0.21}, "Co": {"Vzz_1e21_V_per_m2": 3.86, "asymmetry": 0.97, "isotope": "59Co", "quadrupole_coupling_size_MHz": 39.2, "highest_NQR_line_MHz": 7.55}, "As": {"Vzz_1e21_V_per_m2": 6.08, "asymmetry": 0.82, "Vzz_axis": "at 83° to its shortest bond (to Co)", "isotope": "75As", "quadrupole_coupling_size_MHz": 45.7, "highest_NQR_line_MHz": 25.3}, "N": {"Vzz_1e21_V_per_m2": -1.06, "asymmetry": 0.26, "isotope": "14N", "quadrupole_coupling_size_MHz": 0.523, "highest_NQR_line_MHz": 0.427}}}, "structure": {"cell": {"a": 10.981, "b": 3.791, "c": 6.823, "beta": 123.73}, "sites": [["Ca", "4i", 0.4456, 0, 0.7101], ["Co", "4i", 0.1809, 0, 0.0633], ["As", "4i", 0.1789, 0, 0.7166], ["N", "2a", 0, 0, 0]], "relaxed_in": "r²SCAN", "starting_structure": "a calculated one from the Alexandria database"}, "ground_state": {"method": "r²SCAN", "program": "dft", "energy_above_hull_meV_per_atom": 9, "magnetic_order": "antiferromagnetic"}, "notes_on_the_results": {"notes": ["By Löwdin's projections, As's p orbital along the axis of Vzz holds 1.27 electrons, and the two across it 1.35 each on average. These counts move charge from anions to cations, so they compare only between sites with like neighbours, and to about 0.03 electron. In our tests an imbalance of under 0.2 electron followed the gradient poorly.", "At Ca, Co and N, a coarser mesh of k-points may change the gradient by up to a quarter, or by 0.04 × 10²¹ V/m² where it is small.", "Where the asymmetry is near 1, Vzz's sign and axis say little.", "The remaining notes are on the crystal's structure and ground state.", "In its magnetic order, a distortion strains the crystal by up to 0.8% and shifts atoms by up to 0.04 Å, which is averaged out in the structure that is given."]}, "run_times": {"this_property": ["r²SCAN single point with electric field gradients, 2 runs (14 atoms, spin-polarised): 58 s (384 k-points) and 4.5 min (792 k-points) on 16 vCPUs (AMD EPYC).", "r²SCAN single point (14 atoms, 576 k-points, spin-polarised): 2.6 min on 16 vCPUs (AMD EPYC).", "Together these used 2.2 vCPU-hours."]}}